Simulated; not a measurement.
{"formula": "Ca3Pt8Ag", "space_group": "R3m", "property": "orbital make-up of the electronic states", "method": {"name": "r²SCAN, with Löwdin's projections of the states", "program": "our DFT code", "known_error": "In our tests on 61 crystals, our DFT code and VASP agreed within 0.05 eV on a centre and 1 point on a share nine times in ten, but another choice of orbitals often changes a share by 10 to 60% of itself, and typically moves a centre by 0.1 eV, or by 0.3 for an early metal's d and 0.7 for a metal's p."}, "notes": ["Our DFT code projects the states on free atoms' orbitals, made orthogonal by Löwdin's method, and our own script averages over energy, so counts and shares are approximate.", "A shell's centre is the mean energy of the middle 80% of its filled states, over all its element's atoms, and its marks are the means around their 10% and 90% points. Its count includes its share of the bonds, so a formally empty shell has one too.", "Energies are from the Fermi level, and states are counted down to −12 eV. A shell may have gaps between its marks, so its centre is a mean and needn't be a level. Weight in a distant band can pull a mark far out, and the centre too.", "Densities of states are of both spins, and are converged to about 5%, except beside narrow peaks and in dips. Those at the Fermi level are averaged over about 0.1 eV, so beside a steep edge they take in its tail.", "The rest of the states lies in shells that aren't named, such as most elements' outer s, or in no orbital, as between the atoms. Most metals' empty p shells aren't projected on, so their neighbours' counts and shares take in part of that weight.", "The empty d shell of Ca is projected on for the shares, and not for the counts.", "The d shell of Ca is wide enough to take in part of the neighbours' states, so its weight at the Fermi level can be too high.", "These states are calculated without spin–orbit coupling, which would split Pt 5d."], "values": {"filled_shells": {"Pt 5d": {"electrons_per_atom": 9.1, "centre_eV": -3.3, "lower_mark_eV": -5.5, "upper_mark_eV": -1.3}, "Ag 4d": {"electrons_per_atom": 9.9, "centre_eV": -4.35, "lower_mark_eV": -5.3, "upper_mark_eV": -2.8}}, "states_at_the_fermi_level_per_eV_per_atom": 0.58, "mean_states_per_eV_per_atom_in_ranges_from_the_fermi_level": {"−1.5 to 0 eV": 0.63, "−0.3 to 0 eV": 0.47, "0 to 0.3 eV": 0.58, "0 to 1.5 eV": 0.42}, "shares_at_the_fermi_level_percent": {"Pt 5d": 64, "Ca 3d": 9, "the rest": 26}, "states_at_the_fermi_level_per_eV_per_atom_of_its_element": {"Ca 3d": 0.22, "Pt 5d": 0.56, "Ag 4d": 0.024}}, "structure": {"cell": {"a": 5.368, "c": 26.331}, "sites": [["Ca", "3a", 0, 0, 0], ["Ca", "3a", 0, 0, 0.1288], ["Ca", "3a", 0, 0, 0.51], ["Pt", "3a", 0, 0, 0.3165], ["Pt", "3a", 0, 0, 0.8167], ["Pt", "9b", 0.1671, 0.8329, 0.3997], ["Pt", "9b", 0.1667, 0.8333, 0.9003], ["Ag", "3a", 0, 0, 0.6314]], "relaxed_in": "r²SCAN", "starting_structure": "a calculated one from the Alexandria database"}, "ground_state": {"method": "r²SCAN", "program": "our DFT code", "energy_above_hull_meV_per_atom": 0, "magnetic_order": "none"}, "notes_on_the_results": {"notes": ["Within 1.5 eV of the Fermi level the density of states, per eV and atom and averaged over about 0.1 eV, is highest (1.59) at the lower end of that range. Within 1.5 eV of the Fermi level it is lowest (0.24) at +1.00 eV."]}, "run_times": {"this_property": ["Our DFT code, r²SCAN single point with density of states, 2 runs (12 atoms, 8×8×8 k-mesh, 14×14×14 k-mesh for the density of states): 73 to 76 s each on 16 vCPUs (AMD EPYC).", "Of these, the runs added for the analysis of the shells (methods run: r²SCAN) used 19 vCPU-minutes.", "Of these, the runs added for the analysis of the Fermi level (methods run: r²SCAN) used 20 vCPU-minutes.", "A calculation may also rest on runs that weren't added for it."]}}